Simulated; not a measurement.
{"formula": "SrGe(PO4)2", "space_group": "C2/m", "property": "large polarons", "method": {"name": "r²SCAN, by Fröhlich's model and Feynman's solution of it, from the band masses, the Born charges and the vibrations at Γ", "program": "dft", "known_error": "In our tests on six simple semiconductors and halides, the electrons' coupling lay within 20% of the value that follows from measurements in five (listed by Devreese, arXiv:cond-mat/0004497) and was half of it in CuCl (whose measured phonon we took from memory), and holes, edges of d or f bands and compounds of Pb, Bi or Po weren't tested."}, "notes": ["Masses are in electron masses, at the polar phonons' energy from each band edge, and α is the Fröhlich coupling. The model leaves out short-range forces, which can trap a carrier whatever its α.", "Here k is in the reciprocal vectors of the cell that is given.", "The remaining notes are on the crystal's structure and ground state.", "A measured crystal that otherwise matches it is reported with a distortion to a lower symmetry, which the calculated one lacks.", "The gap in r²SCAN is typically 20 to 30% too narrow, by our tests."], "caution": "Some of these results are doubtful; see the notes after them.", "values": {"electron_frohlich_coupling": 3.7, "electron_polaron_binding_meV": 198, "electron_polaron_mass_m_e": 1.6, "hole_frohlich_coupling": null, "hole_polaron_binding_meV": null, "hole_polaron_mass_m_e": null, "mean_longitudinal_polar_phonon_meV": 50}, "structure": {"cell": {"a": 7.851, "b": 5.091, "c": 7.35, "beta": 94.3}, "sites": [["Sr", "2a", 0, 0, 0], ["Ge", "2c", 0, 0, 0.5], ["P", "4i", 0.368, 0, 0.7067], ["O", "4i", 0.2318, 0, 0.5476], ["O", "4i", 0.3088, 0, 0.8971], ["O", "8j", 0.0183, 0.252, 0.3131]], "relaxed_in": "r²SCAN", "starting_structure": "a calculated one from the Materials Project"}, "ground_state": {"method": "r²SCAN", "program": "dft", "energy_above_hull_meV_per_atom": 0, "magnetic_order": "none"}, "notes_on_the_results": {"notes": ["ε∞ is 2.80 and ε₀ is 10.7, and 1/ε∞ − 1/ε₀, as a mean over directions, is 0.256. The longitudinal polar modes that screen most lie between 11 and 148 meV. One mean stands for them only roughly.", "Electrons, at Γ: the conductivity mass is 0.63, and α uses ⟨√m⟩² = 0.65. Summed over the polar modes, α is 3.70, and with a mean phonon of 51 meV the length √(ħ/2mω) is 10.8 Å. The polaron is bound by 198 meV, and its mass is 1.6.", "Holes, at the zone-boundary point k = (1, 0, 0): the conductivity mass is 1.9, and α uses ⟨√m⟩² = 2.3. Summed over the polar modes, α is 7.04, and with a mean phonon of 51 meV the length √(ħ/2mω) is 5.6 Å. The polaron is bound by 416 meV, and its mass is 93. With the band's anisotropy, the coupling is taken to add to the polaron's mass as α = 8.58 would in a round band. By direction and band, the masses run from about 1.3 to 13 or more, so one mass stands for them only roughly. The polaron's binding and mass are unsure, since so strongly coupled a carrier may well trap itself and hop, which a large polaron's model doesn't describe. None of these numbers for the holes counts as a value, since in r²SCAN another valley at the zone-boundary point k = (0, 0, 0.5), or a flat stretch of the band, lies within 0.05 eV of their edge, and the model leaves that out."]}, "run_times": {"this_property": ["r²SCAN DFPT Γ-point phonons, permittivity and Born charges with their ground state (12 atoms, 64 k-points, 64-point k-mesh for the density and further k-points of its own for the field's response): 18 s on 16 vCPUs (AMD EPYC).", "r²SCAN single point with band energies, 5 runs (12 atoms, 64 k-points): from 10 s (bands at 15 k-points) to 22 s (bands at 105 k-points) on 4 vCPUs (AMD EPYC), summing to 74 s.", "Together these used 9.7 vCPU-minutes."]}}